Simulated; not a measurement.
{"formula": "C8H18ClLiN2O4", "space_group": "Fdd2", "property": "effective masses", "method": {"name": "r²SCAN+rVV10 without spin–orbit coupling or phonons, as the bare bands' conductivity masses, averaged over each edge's carriers at 300 K", "program": "The DFT code and BoltzTraP2 26.3.1"}, "notes": ["A carrier's mass is the harmonic mean over directions.", "The distance to the next band is the least at one k-point, among the states within 0.1 eV of the edge.", "A density-of-states mass gives the effective density of states at 300 K, and can lie under the conductivity mass where a band isn't parabolic.", "Values are capped at 50 mₑ. A heavier mass is only rough, and the interpolation's noise can make it far too light.", "Coordinates of k are in the reciprocal axes of the conventional cell.", "The remaining notes are on the crystal's structure and ground state.", "The gap in r²SCAN+rVV10 is typically 20 to 30% too narrow, by our tests."], "caution": "Some of these results are doubtful; see the notes after them.", "structure": {"cell": {"a": 14.112, "b": 14.493, "c": 12.154}, "sites": [["Li", "8a", 0, 0, 0.0014], ["C", "16b", 0.0198, 0.1938, 0.3844], ["C", "16b", 0.079, 0.2506, 0.0362], ["C", "16b", 0.0931, 0.2317, 0.562], ["C", "16b", 0.1022, 0.1651, 0.1028], ["O", "16b", 0.0542, 0.0936, 0.0908], ["O", "16b", 0.0763, 0.4225, 0.4144], ["N", "16b", 0.0158, 0.2542, 0.4832], ["H", "16b", 0.008, 0.1229, 0.4112], ["H", "16b", 0.0358, 0.2842, 0.8279], ["H", "16b", 0.0297, 0.3224, 0.4576], ["H", "16b", 0.0892, 0.2014, 0.3468], ["H", "16b", 0.0838, 0.1605, 0.5886], ["H", "16b", 0.0823, 0.3134, 0.0856], ["H", "16b", 0.0888, 0.2788, 0.6315], ["H", "16b", 0.0897, 0.4912, 0.7695], ["H", "16b", 0.117, 0.0055, 0.7214], ["Cl", "8a", 0, 0, 0.5668]], "relaxed_in": "r²SCAN+rVV10", "starting_structure": "a measured one from the Crystallography Open Database"}, "values": {"electron_mass_mₑ": 4.4, "electron_masses_by_direction_mₑ": {"along c": 3.7, "along b": 4.6, "along a": 5.0}, "electron_density_of_states_mass_mₑ": 4.4, "effective_density_of_conduction_states_at_300_K_per_cm3": 2.4e+20, "conduction_bottom_at": "Γ", "distance_to_the_next_conduction_band_eV": 0.16, "hole_mass_mₑ": "over 50", "hole_masses_by_direction_mₑ": {"along b": "over 50", "along a": "over 50", "along c": "over 50"}, "hole_density_of_states_mass_mₑ": 28, "effective_density_of_valence_states_at_300_K_per_cm3": 3.7e+21, "valence_top_at": "near k = (0, 0.43, 0)", "distance_to_the_next_valence_band_eV": 0.0}, "ground_state": {"method": "r²SCAN+rVV10", "program": "dft", "energy_above_hull_meV_per_atom": 123, "magnetic_order": "none"}, "notes_on_the_results": {"notes": ["The valence band comes within 0.02 eV of its top at Γ too.", "Holes, whose edge lies at a point near k = (0, 0.43, 0): 64 mₑ along b, 150 along a and 230 along c, with a harmonic mean of 110. Their band comes within 0.02 eV of that edge at Γ, where the gap counts as direct. Their density-of-states mass, with all bands and valleys, is 28.1 mₑ. At the edge's own wavevector, the next band lies 0.03 eV lower. Among the states within 0.1 eV of the edge, that vertical distance falls to zero."], "on_the_method": {"known_error": "We have no test on bands as narrow as its electrons' and holes', whose masses depend strongly on the functional, and whose real carriers often hop as small polarons."}}, "run_times": {"this_property": ["r²SCAN+rVV10 single point with band energies, 6 runs (68 atoms, 16 k-points): from 13 s (bands at 2 k-points) to 3.5 min (bands at 320 k-points) on 16 vCPUs (AMD EPYC), summing to 8.4 min.", "BoltzTraP2, band interpolation and Boltzmann transport (68 atoms, 11 bands, 117 irreducible k-points): 3 s on 4 vCPUs (AMD EPYC).", "Together these used 2.2 vCPU-hours."]}}